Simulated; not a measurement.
{"material": "C2/m TaTe₂(20-1) on Im-3m Mo(100)", "family": "joints between two conductors", "design": {"substrate": "Mo", "film": "TaTe2", "fit": 1}, "method": "One abrupt interface between two stoichiometric slabs in vacuum, at 0 K, with the film strained to the substrate. Indices are on the axes of each space group's standard setting. Each crystal was relaxed beforehand in r²SCAN+rVV10 in VASP. The learned potential PET-MAD ranked its faces and endings, and with D3 chose the arrangement, and but for magnetic metals and some other magnets set the film's thinning and inner displacements and each slab's far face, which DFT holds as they are. r²SCAN+rVV10 in our DFT code (PAW, 480 eV, dipole correction) relaxed up to 6 Å on each side of the interface, and the same atoms of each slab alone, for up to three pairs of endings. The values are those of the pair with the highest work of separation less the cost of its two cuts, which is the potential's less what the bare slabs gain in DFT.", "check_against_measurements": {"summary": "The works were compared with published values for 30 pairs. The 6 pairs of solid elements, whose values rest on estimated surface energies, were 0.27 J/m² off (root mean square), but the 24 of a metal on a carbide, nitride or boride, mostly measured as liquid drops and then raised by 28% (the median by which the solid metals' calculated surface energies exceed their liquids' measured surface tensions), were 1.3 J/m² too high on average, and their differences hardly beat predicting none (1.15 against 1.26 J/m²). The work functions of 41 faces, nearly all of elements, were 0.31 eV off, and 0.11 eV too low on average. Works between other compounds, and the distance, are unchecked. About a fifth of the library was added after this comparison: most of its magnets, ordered alloys and semimetals, every crystal of over 24 atoms, and those with Pr, Nd or a noble gas.", "properties": {"work of separation": {"bar": "missed, with an error in a change of 1.18 J/m², against a bar of 0.45 and 1.44 for predicting no change", "least_change_taken_as_resolved": "1.45 J/m²"}, "contact potential": {"bar": "missed, with an error in a change of 0.41 eV, against a bar of 0.30 and 0.82 for predicting no change", "least_change_taken_as_resolved": "0.45 eV"}}}, "warnings": ["Nothing tests whether the two crystals would react, or whether this interface could be grown. Other faces, endings or oxygen contents can give very different values."], "substrate": {"formula": "Mo", "space_group": "Im-3m", "lattice_lengths_A": [3.149, 3.149, 3.149], "face": "(100)", "cells_in_the_ending": 1, "outer_planes_before_relaxing": "Mo, Mo at 1.6 Å", "bare_work_function_eV": 3.88}, "film": {"formula": "TaTe2", "space_group": "C2/m", "lattice_lengths_A": [14.91, 3.671, 9.456], "face": "(20-1)", "cells_in_the_ending": 1, "outer_planes_before_relaxing": "Te₂, Te at 0.6 Å, Ta₃ at 2.0 Å", "note": "The lattice lengths are the unstrained crystal's, and the bare levels the strained film's.", "bare_work_function_eV": 4.91}, "fit": "2 cells of TaTe₂(20-1) on 7 of Mo(100), with [010] along [02-1], in 69.4 Å² and 92 atoms; the film is strained by +2.4% and −4.6% in the plane and +1.5% along its normal", "values": {"work_of_separation_J_per_m2": 2.24, "shortest_distance_across_A": 2.72, "contact_potential_eV": 1.03}, "standard_errors": {}, "definitions": {"work_of_separation_J_per_m2": "The energy to part the interface into two relaxed slabs, with the film still strained.", "shortest_distance_across_A": "The shortest distance between an atom of the substrate and one of the film.", "contact_potential_eV": "The film's work function less the substrate's, on the bare faces that join."}, "search": ["the learned potential PET-MAD, with D3's dispersion, relaxed 32 placings, and has a work of separation of 2.38 J/m² for this one", "TaTe₂ ends, before relaxing and in one cell of its face, in Te₂, Te at 0.6 Å, Ta₃ at 2.0 Å"], "other_endings": [], "bonding": "shortest distance across 2.72 Å (Te–Mo, the film's atom first); contacts within 1.17 times their covalent radii and 0.7 Å of both atoms' shortest: Te–Mo 30.3 per nm² at 2.72–3.31 Å", "structure": {"cell_A": [[3.149, 6.298, 0.0], [-9.446, 3.149, 0.0], [0.0, 0.0, 38.4]], "symbols": "Mo Mo Mo Mo Mo Mo Mo Mo Mo Mo Mo Mo Mo Mo Mo Mo Mo Mo Mo Mo Mo Mo Mo Mo Mo Mo Mo Mo Mo Mo Mo Mo Mo Mo Mo Mo Mo Mo Mo Mo Mo Mo Mo Mo Mo Mo Mo Mo Mo Mo Mo Mo Mo Mo Mo Mo Te Te Te Ta Ta Ta Te Te Te Te Te Te Ta Ta Ta Te Te Te Te Te Te Ta Ta Ta Te Te Te Te Te Te Ta Ta Ta Te Te Te", "substrate_atoms": 56, "positions_from_the_learned_potential_A": [[-4.71, 4.73, 7.38], [-6.29, 3.15, 8.73], [-4.72, 4.72, 10.39], [-6.3, 3.15, 11.93], [-4.72, 4.72, 13.54], [-6.29, 3.15, 15.04], [-4.74, 4.7, 16.7], [-6.32, 3.18, 18.09], [-4.71, 7.88, 7.38], [-6.29, 6.3, 8.73], [-4.72, 7.87, 10.39], [-6.3, 6.3, 11.93], [-4.73, 7.87, 13.53], [-6.3, 6.3, 15.04], [-4.7, 7.84, 16.64], [-6.37, 6.24, 18.12], [-1.56, 4.73, 7.38], [-3.15, 3.15, 8.73], [-1.57, 4.72, 10.39], [-3.15, 3.15, 11.93], [-1.58, 4.73, 13.56], [-3.14, 3.16, 15.06], [-1.54, 4.73, 16.75], [-3.17, 3.22, 18.13], [-4.71, 1.58, 7.38], [-3.15, 6.3, 8.73], [-4.72, 1.58, 10.39], [-3.15, 6.3, 11.93], [-1.57, 7.87, 13.55], [-3.14, 6.29, 15.08], [-1.56, 7.85, 16.7], [-3.17, 6.35, 18.26], [-7.86, 4.73, 7.38], [-9.44, 3.15, 8.73], [-7.87, 4.72, 10.39], [0.0, 0.0, 11.93], [-7.87, 4.73, 13.52], [-0.01, 0.01, 15.03], [-7.92, 4.72, 16.64], [-9.4, 3.14, 18.05], [1.58, 4.73, 7.38], [0.0, 3.15, 8.73], [1.58, 4.72, 10.39], [-0.0, 3.15, 11.93], [1.56, 4.72, 13.54], [-0.01, 3.17, 15.05], [1.6, 4.73, 16.69], [-0.03, 3.19, 18.16], [-1.56, 1.58, 7.38], [0.0, 6.3, 8.73], [-1.57, 1.58, 10.39], [-0.0, 6.3, 11.93], [-1.58, 1.58, 13.54], [-0.01, 6.31, 15.1], [-1.6, 1.59, 16.68], [0.14, 6.35, 18.31], [-5.44, 5.71, 31.02], [0.48, 2.51, 30.98], [-1.71, 5.71, 30.51], [-5.57, 3.79, 29.08], [-7.27, 6.76, 29.02], [-1.05, 3.4, 28.98], [-3.35, 4.63, 27.58], [-7.13, 4.7, 27.09], [0.38, 4.64, 27.02], [-1.57, 5.62, 23.72], [-5.04, 5.63, 23.78], [0.76, 2.51, 23.59], [-1.53, 3.2, 22.16], [-4.94, 3.18, 22.18], [-6.64, 6.99, 22.06], [0.45, 4.58, 20.56], [-3.18, 4.67, 20.53], [-6.71, 4.66, 20.45], [-7.02, 2.57, 31.02], [2.05, 5.66, 30.98], [-3.28, 2.56, 30.51], [-4.0, 6.94, 29.08], [-8.85, 3.61, 29.02], [0.52, 6.55, 28.98], [-1.77, 7.78, 27.58], [-5.55, 7.85, 27.09], [-1.19, 1.49, 27.02], [-3.18, 2.51, 24.21], [-6.75, 2.57, 24.14], [2.05, 5.82, 23.78], [0.07, 7.08, 22.03], [-3.35, 7.08, 22.05], [-8.44, 3.21, 22.07], [-1.04, 1.37, 20.11], [-1.56, 7.87, 19.88], [-5.06, 7.77, 19.91]], "relaxed_positions_A": [[-4.71, 4.73, 7.38], [-6.29, 3.15, 8.73], [-4.72, 4.72, 10.39], [-6.3, 3.15, 11.93], [-4.71, 4.72, 13.55], [-6.3, 3.15, 15.03], [-4.75, 4.72, 16.69], [-6.29, 3.1, 18.09], [-4.71, 7.88, 7.38], [-6.29, 6.3, 8.73], [-4.72, 7.87, 10.39], [-6.3, 6.3, 11.93], [-4.72, 7.86, 13.54], [-6.3, 6.29, 15.03], [-4.7, 7.86, 16.64], [-6.32, 6.26, 18.08], [-1.56, 4.73, 7.38], [-3.15, 3.15, 8.73], [-1.57, 4.72, 10.39], [-3.15, 3.15, 11.93], [-1.58, 4.73, 13.55], [-3.14, 3.15, 15.05], [-1.56, 4.71, 16.71], [-3.14, 3.09, 18.13], [-4.71, 1.58, 7.38], [-3.15, 6.3, 8.73], [-4.72, 1.58, 10.39], [-3.15, 6.3, 11.93], [-1.57, 7.87, 13.56], [-3.15, 6.28, 15.06], [-1.56, 7.87, 16.68], [-3.16, 6.36, 18.2], [-7.86, 4.73, 7.38], [-9.44, 3.15, 8.73], [-7.87, 4.72, 10.39], [0.0, 0.0, 11.93], [-7.87, 4.72, 13.54], [-0.0, -0.0, 15.01], [-7.91, 4.72, 16.65], [-9.43, 3.14, 18.02], [1.58, 4.73, 7.38], [0.0, 3.15, 8.73], [1.58, 4.72, 10.39], [0.0, 3.15, 11.93], [1.57, 4.73, 13.54], [0.01, 3.15, 15.03], [1.62, 4.73, 16.67], [-0.02, 3.21, 18.09], [-1.56, 1.58, 7.38], [0.0, 6.3, 8.73], [-1.57, 1.58, 10.39], [0.0, 6.3, 11.93], [-1.58, 1.58, 13.55], [-0.0, 6.29, 15.07], [-1.59, 1.59, 16.66], [0.04, 6.37, 18.25], [-5.39, 5.69, 31.06], [0.54, 2.48, 31.02], [-1.65, 5.68, 30.55], [-5.51, 3.77, 29.12], [-7.21, 6.73, 29.07], [-1.0, 3.37, 29.02], [-3.29, 4.61, 27.62], [-7.07, 4.68, 27.13], [0.44, 4.61, 27.07], [-1.57, 5.63, 23.9], [-5.09, 5.64, 23.89], [0.71, 2.5, 23.46], [-1.66, 3.28, 22.24], [-4.95, 3.23, 22.24], [-6.59, 6.95, 22.1], [0.4, 4.58, 20.58], [-3.23, 4.7, 20.52], [-6.76, 4.64, 20.44], [-6.96, 2.54, 31.06], [2.11, 5.63, 31.02], [-3.22, 2.53, 30.55], [-3.94, 6.91, 29.12], [-8.79, 3.58, 29.07], [0.58, 6.52, 29.02], [-1.72, 7.75, 27.62], [-5.49, 7.83, 27.13], [-1.13, 1.46, 27.07], [-3.22, 2.56, 24.34], [-6.71, 2.55, 24.3], [2.07, 5.82, 23.74], [-0.03, 7.16, 22.19], [-3.34, 7.07, 22.21], [-8.29, 3.14, 22.21], [-1.28, 1.52, 19.93], [-1.6, 7.83, 19.96], [-5.09, 7.83, 19.93]], "largest_force_eV_per_A": 0.055}, "run_times": ["structure search with the learned potential PET-MAD and D3 (92 atoms): 195 s on 16 vCPUs (AMD EPYC).", "r²SCAN+rVV10 relaxation of a slab in our DFT code, 3 runs (36 to 92 atoms): 45 to 368 s each on 16 vCPUs (Intel Xeon).", "r²SCAN+rVV10 single point of a slab in our DFT code, 3 runs (36 to 92 atoms): 30 to 232 s each on 16 vCPUs (AMD EPYC, Intel Xeon)."]}